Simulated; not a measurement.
{"formula": "Ho", "space_group": "P6_3/mmc", "property": "relaxed structure and ground state", "method": {"name": "r²SCAN", "program": "our DFT code", "in_general": "The crystal is relaxed with density functional theory in our DFT code, a plane-wave PAW code, using r²SCAN, a meta-GGA functional, with spin. DFT starts from a learned potential's guess (PET-MAD or PET-OMat) where that lies near the starting structure, and from the starting structure too where the guess goes far. A few collinear magnetic orders are tried wherever a moment survives, and the relaxation keeps the starting symmetry unless such an order lowers it. All this is at 0 K, for perfectly ordered crystals, without zero-point energy, spin–orbit coupling, a Hubbard U or long-range dispersion forces.", "caveats": ["The steps are smaller in alloys. The energy above competing phases mostly cancels these steps. A frozen 4f shell overstates the lanthanides' contraction. In our r²SCAN tests against measured cells, insulators' volumes were typically 2% too large with Pr or Nd and 1 to 2% too small with Dy to Tm, against 0.5% too large with Y, La or Lu.", "Our PAW files hold the 4f electrons of Ho in the core, as those of a trivalent ion, so its 4f moments and levels are left out unless a method treats that shell by name."]}, "notes": ["Ho is calculated as trivalent, with its 4f electrons held in the core, so their moment and levels are left out. Its PAW file is pslibrary's, regenerated by Quantum ESPRESSO 7.5's atomic code with an added f projector that was set by agreement with VASP."], "caution": "Some of these results are doubtful; see the notes after them.", "structure": {"cell": {"a": 3.575, "c": 5.717}, "sites": [["Ho", "2c", "1/3", "2/3", 0.25]], "relaxed_in": "r²SCAN", "starting_structure": "a measured one from the Crystallography Open Database", "before_relaxation": {"space_group": "P6_3/mmc", "cell": {"a": 3.577, "c": 5.616}, "sites": [["Ho", "2c", "1/3", "2/3", 0.25]]}}, "values": {"volume_Å3_per_atom": 31.64, "density_g_per_cm3": 8.66, "formation_energy_eV_per_atom": 0.0, "band_gap_eV": 0.0, "magnetic_order_without_4f_moments": "ferromagnetic", "net_spin_moment_without_4f_moments_μB_per_formula_unit": 0.59, "largest_atomic_spin_moment_without_4f_moments_μB": 0.34}, "measured": ["Measured at an unlisted temperature: a = 3.577 Å and c = 5.616 Å (Spedding et al., Acta Crystallographica, 1956; COD 9010994). The relaxed volume is 1.7% larger."], "notes_on_the_results": {"notes": ["Relaxed Ho: space group P6_3/mmc, 2 atoms in the primitive cell, 31.64 Å³ per atom, 8.66 g/cm³", "Neighbours: Ho has 12 Ho (6 at 3.53 and 6 at 3.57 Å) [anticuboctahedron].", "Formation energy: 0.000 eV per atom, from hcp Ho (space group P6_3/mmc, with weak ferromagnetic 5d moments in r²SCAN; another order or stacking of that metal may lie slightly lower).", "Holding 4f in the core leaves false steps in formation energy. Beyond La's own error against measurement, our sesquioxides in plain r²SCAN are bound too weakly by 0.4 eV for each Pr, 0.25 for Nd and 0.1 for Sm, and too strongly for Dy, Ho and Tm. The steps are smaller in alloys. The energy above competing phases mostly cancels these steps. A frozen 4f shell overstates the lanthanides' contraction. In our r²SCAN tests against measured cells, insulators' volumes were typically 2% too large with Pr or Nd and 1 to 2% too small with Dy to Tm, against 0.5% too large with Y, La or Lu.", "Magnetism: undecided, since the lowest states are too close to rank with confidence. One has opposed spins and no net moment, and the results here are for another, which is ferromagnetic, with a net moment of 0.59 μB per formula unit (μ₀M = 0.219 T). The moments within atomic spheres, whose radii are about 0.4 of each atom's shortest bond and so grow with it, are Ho 0.34 μB. Ho's 4f moment is left out, since its 4f electrons are held in the core.", "This is the lowest state found from seven collinear starts. On the structure relaxed from parallel spins, rougher runs with fewer k-points give the states these energies in meV per Ho, by the share of Ho–Ho pairs that are opposed: parallel, 0; half at 3.53 Å (0.2 μB on Ho), +4.5; no moments, +26. With each relaxed and with the full k-points, the best other state lies 3.6 meV per Ho higher.", "Band gap (r²SCAN): none, so it is a metal. The density of states at the Fermi level, averaged over about 0.1 eV, is 0.85 per eV per atom. Its spin polarisation is 1%, in favour of the minority spin."], "on_the_method": {"caveats": ["Holding 4f in the core leaves false steps in formation energy. Beyond La's own error against measurement, our sesquioxides in plain r²SCAN are bound too weakly by 0.4 eV for each Pr, 0.25 for Nd and 0.1 for Sm, and too strongly for Dy, Ho and Tm."]}}, "run_times": {"this_calculation": ["Our DFT code, r²SCAN single point, 8 runs: from 2 s (2 atoms, 1,152 k-points, light settings) to 82 s (4 atoms, 576 k-points, spin-polarised, light settings) on 4 vCPUs, summing to 4.3 min.", "Our DFT code, r²SCAN relaxation, 2 runs (2 atoms, 1,764 k-points, spin-polarised): 27 s (4 steps) and 39 s (5 steps) on 4 vCPUs (AMD EPYC).", "Our DFT code, r²SCAN relaxation, 4 runs (spin-polarised): from 13 s (4 atoms, 432 k-points, 4 steps) to 55 s (4 atoms, 2,166 k-points, 4 steps) on 16 vCPUs (AMD EPYC), summing to 1.7 min.", "Our DFT code, r²SCAN single point with band energies (2 atoms, 4,332 k-points, bands at 259 k-points, spin-polarised): 29 s on 4 vCPUs (AMD EPYC).", "Together these used 50 vCPU-minutes."]}}